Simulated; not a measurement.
{"formula": "Na2(H2SeO3)(SeO4)·H2O", "space_group": "Cmc2_1", "property": "relaxed structure and formation energy", "method": {"name": "r²SCAN", "program": "dft", "known_error": "On oxides and halides in our tests, it missed measured formation enthalpies by 0.07 eV per atom and volumes by 1% on average. Its competing phases and elements may have used any of our builds. Put on one zero, their energies agreed within 0.13 meV per atom in nine of ten, but about one magnetic run in fifty ended in another state."}, "notes": ["The hull is built from a list of measured and predicted phases of these elements, in the same method. Most of those were relaxed by a learned potential and then loosely by DFT, which in a few left the potential's cell as it was.", "The formation energy leaves out zero-point energy, which matters with so much hydrogen.", "A label such as H1 counts that element's sites, in the structure's order.", "The formation energy is relative to bcc Na, H₂ molecules, trigonal Se and O₂ molecules.", "Our list of phases has no other structure of this formula, so none was compared.", "The gap in r²SCAN is typically 20 to 30% too narrow, by our tests."], "caution": "Some of these results are doubtful; see the notes after them.", "values": {"formation_energy_eV_per_atom": -1.182, "energy_above_hull_meV_per_atom": 0, "cohesive_energy_eV_per_atom": 3.64, "band_gap_eV": 5.13, "gap_is_direct": false, "least_direct_gap_eV": 5.18, "density_g_per_cm3": 3.06, "volume_Å3_per_atom": 11.4, "magnetic_order": "none", "dimensions_of_bonding": 3, "is_polar": true, "nearest_neighbours_Å": {"H–O": 0.97, "Se–O": 1.63, "Na–O": 2.34}, "neighbours": {"Na": "6 O at 2.34 to 2.44 Å [NaO₆ octahedron, angles 81 to 107°]", "H1": "1 O at 0.97 Å, facing 2 O at 2.59 Å (O–H···O 122°)", "H2": "1 O at 0.97 Å, facing 1 O at 1.95 Å (O–H···O 162°)", "H3": "1 O at 1.01 Å, facing 1 O at 1.60 Å (O–H···O 173°)", "Se1": "4 O (1 at 1.63, 1 at 1.64 and 2 at 1.66 Å) [SeO₄ tetrahedron]", "Se2": "3 O (1 at 1.65 and 2 at 1.77 Å) [SeO₃ trigonal pyramid]", "O1, O2 and O4": "1 Se at 1.63 to 1.65 Å and 2 Na at 2.34 to 2.40 Å", "O3": "2 H at 0.97 Å (103° apart) and 2 Na at 2.41 Å (Na–O–Na 85°)", "O5": "1 H at 1.60 Å (bonded to another atom), 1 Se at 1.66 Å and 1 Na at 2.43 Å", "O6": "1 H at 1.01 Å, 1 Se at 1.77 Å and 1 Na at 2.44 Å"}, "shortest_distances_of_other_pairs_Å": {"Na–Na": 3.26}, "lowest_mixture_of_other_formulas": [{"formula": "Na(H2SeO3)(HSeO3)", "space_group": "Pc", "share_of_atoms": 0.375, "formation_energy_eV_per_atom": -1.082, "structure_is_from": "the Materials Project"}, {"formula": "Na5H7Se4O18", "space_group": "P-1", "share_of_atoms": 0.354, "formation_energy_eV_per_atom": -1.202, "structure_is_from": "the Materials Project"}, {"formula": "Na2SeO4", "space_group": "Fddd", "share_of_atoms": 0.146, "formation_energy_eV_per_atom": -1.49, "structure_is_from": "the Materials Project"}, {"formula": "H2O", "space_group": "Cmc2_1", "share_of_atoms": 0.125, "formation_energy_eV_per_atom": -1.045, "structure_is_from": "the Materials Project"}], "energy_above_that_mixture_meV_per_atom": -3}, "structure": {"cell": {"a": 6.867, "b": 11.119, "c": 9.559}, "sites": [["Na", "8b", 0.2377, 0.1709, 0], ["H", "4a", 0, 0.1733, 0.244], ["H", "4a", 0, 0.3087, 0.2227], ["H", "8b", 0.231, 0.4173, 0.9798], ["Se", "4a", 0, 0.093, 0.6762], ["Se", "4a", 0, 0.4401, 0.8051], ["O", "4a", 0, 0.0988, 0.8466], ["O", "4a", 0, 0.2282, 0.6067], ["O", "4a", 0, 0.2332, 0.1709], ["O", "4a", 0, 0.4243, 0.3763], ["O", "8b", 0.1966, 0.0198, 0.6215], ["O", "8b", 0.1943, 0.3692, 0.8941]], "relaxed_in": "r²SCAN", "before_relaxation": {"source": "a calculated one from the Materials Project", "space_group": "Cmc2_1", "cell": {"a": 6.952, "b": 11.352, "c": 9.817}, "sites": [["Na", "8b", 0.2374, 0.1666, 0], ["H", "4a", 0, 0.1864, 0.2433], ["H", "4a", 0, 0.316, 0.1959], ["H", "8b", 0.2388, 0.4134, 0.9701], ["Se", "4a", 0, 0.0959, 0.6725], ["Se", "4a", 0, 0.4359, 0.8043], ["O", "4a", 0, 0.0988, 0.8415], ["O", "4a", 0, 0.2319, 0.6066], ["O", "4a", 0, 0.2346, 0.1612], ["O", "4a", 0, 0.4321, 0.3805], ["O", "8b", 0.1983, 0.025, 0.616], ["O", "8b", 0.1993, 0.3639, 0.8879]]}}, "notes_on_the_results": {"notes": ["DFT reaches this structure both by itself and after a learned potential has taken the relaxation's first steps. Its relaxation looked for no distortion of lower symmetry, except any that an order of spins or orbitals brings. A separate calculation of its harmonic phonons, in the same method, gave an imaginary mode. That may mean that the crystal would distort at 0 K. These values are for the structure as given.", "Through its 6 O, Na shares edges with 2 Na, and corners with 5 Se. Through its 4 O, Se1 shares corners with 6 Na. Through its 3 O, Se2 shares corners with 4 Na.", "The relaxed crystal is itself among the listed phases, one from the Materials Project, and the Materials Project or the COD lists a sample in its space group.", "No moments survive from a start with parallel spins.", "The band gap is indirect, from a point near k = (0.68, 0, 0) to the zone-boundary point k = (0.5, 0.5, 0). The least direct gap lies at the zone-boundary point k = (0.5, 0.5, 0). Here k is in the reciprocal axes of the conventional cell."]}, "run_times": {"relaxation_and_ground_state": ["The learned potential PET-MAD, first guess at the structure, which DFT may not use (32 atoms): 17 s on 4 vCPUs (AMD EPYC).", "r²SCAN single point, 2 runs (32 atoms, 24 k-points, spin-polarised): 37 to 39 s each on 4 vCPUs (AMD EPYC).", "r²SCAN single point (32 atoms, 120 k-points): 17 s on 16 vCPUs (AMD EPYC).", "r²SCAN relaxation, 2 runs (32 atoms): 13 s (18 k-points, 8 steps) and 20 s (24 k-points, 9 steps) on 16 vCPUs (AMD EPYC).", "r²SCAN single point with band energies, 2 runs (32 atoms, 24 k-points): 15 s (bands at 32 k-points) and 41 s (bands at 54 k-points) on 16 vCPUs.", "Together these used 34 vCPU-minutes."]}}